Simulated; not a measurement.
{"formula": "NaSrInCl6", "space_group": "P-31c", "property": "relaxed structure and formation energy", "method": {"name": "r²SCAN+rVV10", "program": "dft"}, "notes": ["A learned potential took the relaxation's first steps, and DFT finished it. No distortion of lower symmetry was looked for, except any that an order of spins or orbitals brings, so the crystal may be unstable against one.", "The hull is built from a list of measured and predicted phases of these elements, in the same method. Most of those were relaxed by a learned potential and then loosely by DFT, which in a few left the potential's cell as it was.", "The formation energy is relative to bcc Na, fcc Sr (ferromagnetic in r²SCAN+rVV10, unlike the real metal; the moments lower that metal by about 8 meV per Sr atom), fcc In and Cl₂ molecules.", "Our list of phases has no other structure of this formula, so none was compared.", "The gap of a halide in r²SCAN+rVV10 is typically 25 to 35% too narrow, by our tests."], "values": {"formation_energy_eV_per_atom": -2.069, "energy_above_hull_meV_per_atom": 37, "cohesive_energy_eV_per_atom": 3.58, "band_gap_eV": 4.13, "gap_is_direct": true, "least_direct_gap_eV": 4.13, "density_g_per_cm3": 2.97, "volume_Å3_per_atom": 27.25, "magnetic_order": "none", "dimensions_of_bonding": 3, "is_polar": false, "nearest_neighbours_Å": {"In–Cl": 2.53, "Na–Cl": 2.83, "Sr–Cl": 2.88}, "neighbours": {"Na": "6 Cl at 2.83 Å [NaCl₆ octahedron, angles 84 to 96°]", "Sr": "6 Cl at 2.88 Å [SrCl₆ octahedron, angles 78 to 97°]", "In": "6 Cl at 2.53 Å [InCl₆ octahedron]", "Cl": "1 In at 2.53 Å, 1 Na at 2.83 Å and 1 Sr at 2.88 Å"}, "lowest_mixture_of_other_formulas": [{"formula": "Na3InCl6", "space_group": "P-31c", "share_of_atoms": 0.37, "formation_energy_eV_per_atom": -1.877, "structure_is_from": "the Materials Project"}, {"formula": "SrCl2", "space_group": "Pnma", "share_of_atoms": 0.333, "formation_energy_eV_per_atom": -2.932, "structure_is_by_analogy": true}, {"formula": "InCl3", "space_group": "C2/m", "share_of_atoms": 0.296, "formation_energy_eV_per_atom": -1.461, "structure_is_by_analogy": true}], "energy_above_that_mixture_meV_per_atom": 37}, "structure": {"cell": {"a": 6.958, "c": 11.697}, "sites": [["Na", "2b", 0, 0, 0], ["Sr", "2c", "1/3", "2/3", 0.25], ["In", "2d", "2/3", "1/3", 0.25], ["Cl", "12i", 0.039, 0.3658, 0.6254]], "relaxed_in": "r²SCAN+rVV10", "before_relaxation": {"source": "a calculated one from the Alexandria database", "space_group": "P-31c", "cell": {"a": 7.079, "c": 12.187}, "sites": [["Na", "2b", 0, 0, 0], ["Sr", "2c", "1/3", "2/3", 0.25], ["In", "2d", "2/3", "1/3", 0.25], ["Cl", "12i", 0.038, 0.3693, 0.6291]]}}, "notes_on_the_results": {"notes": ["Through its 6 Cl, Na shares corners with 6 Sr and 6 In. Through its 6 Cl, Sr shares edges with 3 In, and corners with 6 Na. Through its 6 Cl, In shares edges with 3 Sr, and corners with 6 Na.", "The SrCl₂ in the mixture lies 9 meV per atom below a measured form, which is in space group Fm-3m (COD 1541509).", "No moments survive from a start with parallel spins.", "The band gap is direct, at Γ."], "on_the_method": {"known_error": "On compounds with a large volume per atom in our tests, it missed measured formation enthalpies by 0.06 eV per atom and volumes by 1.7% on average. Its competing phases and elements may have used any of our builds. Put on one zero, their energies agreed within 0.13 meV per atom in nine of ten, but about one magnetic run in fifty ended in another state."}}, "run_times": {"relaxation_and_ground_state": ["The learned potential PET-MAD, first guess at the structure, which DFT may not use (18 atoms): 10 s on 4 vCPUs (AMD EPYC).", "r²SCAN+rVV10 single point, 2 runs (18 atoms): 23 s (81 k-points) and 30 s (32 k-points, spin-polarised) on 4 vCPUs (Intel Xeon).", "r²SCAN+rVV10 relaxation (18 atoms, 32 k-points, 5 steps): 12 s on 16 vCPUs (Intel Xeon).", "r²SCAN+rVV10 single point with band energies (18 atoms, 32 k-points, bands at 24 k-points): 6 s on 16 vCPUs (Intel Xeon).", "r²SCAN+rVV10 single point with band energies (18 atoms, 32 k-points, bands at 3 k-points): 22 s on 4 vCPUs (Intel Xeon).", "Together these used 10 vCPU-minutes."]}}